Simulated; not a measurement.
{"reaction": "Y(C5Me5)3 → Y(C5Me5)2 + C5Me5", "what": "Loss of C5Me5 from tris(pentamethylcyclopentadienyl)yttrium as a radical, in the gas", "ligands": {"C5Me5": "pentamethylcyclopentadienyl"}, "about": "Each species is calculated as one uncharged molecule in vacuum, in its lowest form found, whatever its form in a real solid, liquid or vapour. Molecules are chosen to fill series, and some have never been made.", "series": ["Loss of C5Me5 from M(C5Me5)3 as a radical, in the gas", "Loss of X from YX3 as a radical, in the gas"], "method": {"program": "The DFT code, in Gaussian basis sets, with all electrons and scalar relativity (X2C).", "structures": "Shapes, conformers and spins were searched with the learned potential OrbMol-v2. The lowest few of each spin were then relaxed in PBE0-D3(BJ), which also gave the harmonic vibrations. That used x2c-TZVPPall on C and H, and the energies' basis on other atoms.", "energies": "Single points on those structures, each with a search for lower electronic states, in x2c-TZVPPall (quadruple zeta from K on) with added diffuse functions, and with no counterpoise correction. Open shells are unrestricted, and so is a singlet where that lowers it. Each species has the spin that is lowest in ωB97M-V, which is the main method. ωB97M(2) is a double hybrid. Its second-order term can fail badly for a partly filled d shell, above all in the first row.", "thermal_terms": "An ideal gas at 1 bar, of rigid rotors with PBE0-D3(BJ)'s unscaled harmonic vibrations. The entropy of modes under about 100 cm⁻¹ is damped by Grimme's formula. Only one conformer counts, so entropies and free energies of floppy molecules are rough. All the methods share these terms, and the spin–orbit shift.", "charges_and_bond_orders": "Intrinsic charges and spin populations come from the DFT code's own form of intrinsic atomic orbitals, and bond orders are Wiberg–Mayer indices in similar orbitals.", "spin_orbit_coupling": "Its shift is that of self-consistent two-component PBE0, in a triple-zeta basis with spin–orbit core potentials on heavy atoms. A light degenerate radical has its first-order lowering instead, and a free F, Cl or Br atom has its hydride's shift plus that lowering (an atom's from the DFT code's built-in PBE atom)."}, "check_against_measurements": "This reaction counts as unchecked, as the check had too few cases like it. On 30 measured transition metals' bond enthalpies (nearly all to F, Cl or methyl, and none of them to Zr or Hf), ωB97M-V is off by a mean of 18 kJ/mol (4.8%), and passes the marks that were set beforehand.", "check_of_the_search": "Of 139 random reactions that were searched again, with 2.5 times the effort and other random starts, 0 of 263 species and 2 of 32 saddles came out over 4 kJ/mol lower. The largest fall in a barrier was 41 kJ/mol (13%). The reaction enthalpies moved by a mean of 0.1 kJ/mol (0.04%). That leaves out 1 whose repeat hadn't ended.", "products_less_reactants": {"enthalpy_at_298_K_kJ_per_mol": {"ωB97M-V": 241.9, "PBE0-D3(BJ)": 201.2, "r²SCAN-D4": 197.4, "ωB97M(2)": 229.1}, "agreement": "The 4 values agree on its sign. They span 44 kJ/mol, or 18% of ωB97M-V's.", "its_parts_kJ_per_mol": {"ωB97M-V electronic energy": 258.5, "spin–orbit shift": 0.0, "PBE0-D3(BJ) zero-point energy": -21.5, "heating to 298 K": 4.9}, "PBE0-D3(BJ)_entropy_at_298_K_J_per_mol_K": 273, "ωB97M-V_Gibbs_energy_at_1_bar_kJ_per_mol": {"298 K": 161, "500 K": 106, "700 K": 52}, "D3(BJ)_dispersion's_part_of_PBE0's_value_kJ_per_mol": 64.7}, "the_broken_bond_in_PBE0-D3(BJ)": {"ligand": "C5Me5", "binds": "by 5 of its 5 possible donor atoms", "distances_Å": {"Y–C": [2.738, 2.739, 2.762, 2.769, 2.807]}, "sum_of_those_bonds'_orders": 0.94, "ligand's_intrinsic_charge_e": -0.41, "ligand's_Bader_charge_e": -0.64, "electronic_energy_to_part_the_unrelaxed_fragments_kJ_per_mol": 387, "their_relaxation_afterwards_kJ_per_mol": {"the rest": -117, "the ligand": -53}}, "ceilings_on_the_rate": {"method": "A rough ceiling, as no path was searched: the equilibrium constant, times the rate at which the two products would rejoin if every collision of hard spheres 5 Å across did so, and at most kT/h. A barrier to rejoining, a change of spin or the need to line up makes the real rate lower, perhaps by powers of ten. It's the forward rate alone, in the high-pressure limit, so a small molecule at a reactor's pressure can be far slower, and a surface far faster. The rates aren't checked against measurements, and an error of 10 kJ/mol changes one 8-fold at 300 °C. The methods share their entropies, whose error can be tenfold too, and isn't in the spread.", "200 °C": {"log10_of_the_rate_per_s": {"ωB97M-V": -2.9, "PBE0-D3(BJ)": 1.6, "r²SCAN-D4": 2.0, "ωB97M(2)": -1.5}, "spread_across_methods_in_powers_of_ten": 4.9, "in_ωB97M-V": {"set_by": "the products' parting", "ΔH_kJ_per_mol": 241, "log10_of_the_prefactor_of_exp(−ΔH/RT)_per_s": 23.7}}, "300 °C": {"log10_of_the_rate_per_s": {"ωB97M-V": 1.7, "PBE0-D3(BJ)": 5.4, "r²SCAN-D4": 5.8, "ωB97M(2)": 2.9}, "spread_across_methods_in_powers_of_ten": 4.1, "in_ωB97M-V": {"set_by": "the products' parting", "ΔH_kJ_per_mol": 240, "log10_of_the_prefactor_of_exp(−ΔH/RT)_per_s": 23.6}}, "400 °C": {"log10_of_the_rate_per_s": {"ωB97M-V": 4.9, "PBE0-D3(BJ)": 8.1, "r²SCAN-D4": 8.4, "ωB97M(2)": 5.9}, "spread_across_methods_in_powers_of_ten": 3.5, "in_ωB97M-V": {"set_by": "the products' parting", "ΔH_kJ_per_mol": 239, "log10_of_the_prefactor_of_exp(−ΔH/RT)_per_s": 23.5}}}, "species": [{"species": "Y(C5Me5)3", "name": "tris(pentamethylcyclopentadienyl)yttrium", "formula": "C30H45Y", "spin": "singlet", "starts_relaxed": {"by the learned potential": 32, "by DFT, until clearly higher": 1}, "in_PBE0-D3(BJ)": {"bonds_to_the_centre": [{"ligand": "C5Me5", "count": 3, "binds": "by 5 of its 5 possible donor atoms", "distances_Å": {"Y–C": [2.729, 2.748, 2.759, 2.76, 2.807]}, "sum_of_those_bonds'_orders": 0.94, "ligand's_intrinsic_charge_e": -0.41}], "angles_degrees": {"C5Me5–Y–C5Me5": [120]}, "centre's_charge_e": {"intrinsic": 1.24, "Bader": 1.94}, "dipole_moment_D": 0.04, "highest_filled_level_eV": -4.67, "orbital_gap_eV": 3.67, "zero_point_energy_kJ_per_mol": 1754.3, "entropy_at_298_K_J_per_mol_K": 907, "strongest_harmonic_infrared_bands_[cm⁻¹,km/mol]": [[3023, 280], [3036, 305], [3048, 150], [3072, 108], [3134, 88]], "atoms_Å": "Y 0.000 0.000 0.000; C -1.009 3.673 -1.257; C -1.205 2.511 -0.344; C -0.752 2.450 0.992; C 0.172 3.417 1.660; C -1.568 1.515 1.692; C -1.617 1.452 3.183; C -2.473 0.956 0.768; C -3.743 0.225 1.045; C -2.204 1.526 -0.506; C -3.083 1.323 -1.697; H -1.406 3.482 -2.251; H 0.023 3.991 -1.361; H -1.566 4.527 -0.855; H -0.288 3.832 2.562; H 1.124 2.977 1.975; H 0.402 4.256 1.005; H -2.576 1.067 3.530; H -0.832 0.843 3.633; H -1.512 2.456 3.601; H -4.587 0.815 0.674; H -3.900 0.074 2.110; H -3.806 -0.749 0.559; H -3.301 0.266 -1.875; H -4.051 1.820 -1.564; H -2.642 1.724 -2.609; C 3.706 0.666 0.194; C 2.583 0.479 -0.773; C 2.269 -0.690 -1.500; C 3.154 -1.885 -1.616; C 1.241 -0.367 -2.413; C 0.714 -1.240 -3.507; C 1.020 1.037 -2.348; C 0.305 1.777 -3.428; C 1.853 1.561 -1.340; C 2.253 2.983 -1.124; H 3.413 1.254 1.068; H 4.098 -0.284 0.557; H 4.543 1.199 -0.271; H 3.742 -1.791 -2.536; H 3.865 -1.948 -0.796; H 2.623 -2.829 -1.676; H 0.822 -0.750 -4.479; H 1.261 -2.181 -3.560; H -0.348 -1.486 -3.403; H 0.713 1.489 -4.403; H 0.427 2.852 -3.332; H -0.765 1.567 -3.467; H 1.906 3.620 -1.937; H 3.344 3.056 -1.112; H 1.901 3.416 -0.189; C 2.445 -2.702 1.343; C 1.025 -2.301 1.121; C 0.255 -1.685 2.143; C 0.808 -1.285 3.473; C -1.110 -1.841 1.819; C -2.207 -1.827 2.830; C -1.185 -2.416 0.531; C -2.416 -2.868 -0.188; C 0.139 -2.749 0.120; C 0.418 -3.717 -0.982; H 2.521 -3.261 2.282; H 3.129 -1.857 1.431; H 2.816 -3.349 0.553; H 1.499 -0.437 3.419; H 1.369 -2.109 3.926; H 0.015 -1.016 4.170; H -3.178 -2.028 2.384; H -2.285 -0.903 3.394; H -2.019 -2.627 3.554; H -3.292 -2.836 0.459; H -2.310 -3.899 -0.534; H -2.650 -2.269 -1.075; H 0.369 -3.290 -1.983; H -0.312 -4.530 -0.952; H 1.399 -4.176 -0.863"}}, {"species": "Y(C5Me5)2", "name": "bis(pentamethylcyclopentadienyl)yttrium", "formula": "C20H30Y", "spin": "doublet", "⟨S²⟩_in_ωB97M-V": 0.751, "starts_relaxed": {"by the learned potential": 32, "by DFT, until clearly higher": 2}, "in_PBE0-D3(BJ)": {"bonds_to_the_centre": [{"ligand": "C5Me5", "count": 2, "binds": "by 5 of its 5 possible donor atoms", "distances_Å": {"Y–C": [2.604, 2.609, 2.61, 2.623, 2.627]}, "sum_of_those_bonds'_orders": 1.05, "ligand's_intrinsic_charge_e": -0.39}], "angles_degrees": {"C5Me5–Y–C5Me5": [145]}, "centre's_charge_e": {"intrinsic": 0.77, "Bader": 1.42}, "centre's_intrinsic_spin_population": 0.93, "dipole_moment_D": 0.64, "highest_filled_level_eV": -3.14, "orbital_gap_eV": 2.02, "zero_point_energy_kJ_per_mol": 1162.3, "entropy_at_298_K_J_per_mol_K": 740, "strongest_harmonic_infrared_bands_[cm⁻¹,km/mol]": [[360, 112], [1466, 144], [3025, 434], [3034, 137], [3090, 179]], "atoms_Å": "Y 0.000 0.000 0.000; C -3.529 0.604 -0.779; C -2.526 0.644 0.326; C -1.781 1.771 0.755; C -1.833 3.148 0.178; C -1.066 1.405 1.923; C -0.240 2.326 2.761; C -1.369 0.052 2.215; C -0.891 -0.717 3.403; C -2.266 -0.421 1.224; C -2.930 -1.758 1.197; H -4.547 0.659 -0.381; H -3.466 -0.319 -1.360; H -3.406 1.437 -1.468; H -2.192 3.143 -0.851; H -2.510 3.789 0.752; H -0.854 3.632 0.185; H -0.860 2.848 3.499; H 0.535 1.791 3.310; H 0.253 3.090 2.157; H -0.820 -1.786 3.192; H -1.575 -0.599 4.250; H 0.094 -0.384 3.733; H -3.145 -2.083 0.178; H -2.314 -2.528 1.664; H -3.884 -1.735 1.737; C 3.436 0.225 -1.064; C 2.049 0.121 -1.610; C 1.219 1.212 -1.973; C 1.588 2.657 -1.898; C 0.032 0.686 -2.541; C -1.032 1.482 -3.220; C 0.117 -0.729 -2.509; C -0.874 -1.683 -3.090; C 1.369 -1.077 -1.940; C 1.909 -2.462 -1.803; H 3.698 -0.639 -0.452; H 3.562 1.115 -0.444; H 4.173 0.286 -1.873; H 2.129 2.975 -2.797; H 2.233 2.869 -1.043; H 0.707 3.296 -1.812; H -0.757 1.685 -4.260; H -1.193 2.448 -2.739; H -1.986 0.956 -3.239; H -1.886 -1.276 -3.074; H -0.637 -1.916 -4.134; H -0.893 -2.629 -2.545; H 1.116 -3.190 -1.621; H 2.431 -2.773 -2.715; H 2.621 -2.542 -0.980"}}, {"species": "C5Me5", "name": "pentamethylcyclopentadienyl radical", "formula": "C10H15", "smiles": "C[C]1C(C)=C(C)C(C)=C1C", "spin": "doublet", "⟨S²⟩_in_ωB97M-V": 0.767}], "run_times": ["search over shapes, conformers and spins, with the learned potential OrbMol-v2, 3 runs (25 to 76 atoms): 55 to 742 s each on 4 vCPUs (AMD EPYC, Intel Xeon).", "PBE0-D3(BJ) relaxations and vibrations, in the DFT code (76 atoms): 113 s on one H200.", "single points in four functionals, with PBE0's charges and bond orders, in the DFT code (76 atoms): 70 s on one H200.", "PBE0-D3(BJ) relaxations and vibrations, in the DFT code (51 atoms): 2,858 s on 32 vCPUs (Intel Xeon).", "single points in four functionals, with PBE0's charges and bond orders, in the DFT code (51 atoms): 1,970 s on 32 vCPUs (Intel Xeon).", "PBE0-D3(BJ) relaxations and vibrations, in the DFT code (25 atoms): 180 s on 8 vCPUs (AMD EPYC).", "single points in four functionals, with PBE0's charges and bond orders, in the DFT code (25 atoms): 133 s on 8 vCPUs (AMD EPYC).", "PBE0 single points without and with spin–orbit coupling, in the DFT code (76 atoms): 107 s on 32 vCPUs (AMD EPYC).", "PBE0 single points without and with spin–orbit coupling, in the DFT code (51 atoms): 1,194 s on 16 vCPUs (AMD EPYC).", "PBE0 single points without and with spin–orbit coupling, in the DFT code (25 atoms): 63 s on 8 vCPUs (AMD EPYC).", "PBE0-D3(BJ) single points of the two unrelaxed fragments, in the DFT code (51 atoms): 48 s on 32 vCPUs (AMD EPYC)."]}